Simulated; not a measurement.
{"series": "The residual resistivity of W2N (fcc metal with ordered N in half of its octahedral holes) with vacancies on sites of N", "what_changes": "their number", "about": "These values are gathered from the members' own records, and the series may have further members that aren't given here. A pair of members is compared in the methods that have both. The methods disagree on it if two put it in opposite orders, each by more than any stated margin, and it's otherwise too close to tell if one is within that margin. Signs are counted likewise. A percentage is null where the mean size is within the margin. Agreement between methods doesn't show that they're right.", "quantities": [{"quantity": "the residual resistivity, in µΩ·cm", "methods_and_checks": ["The Kubo–Greenwood formula on plane-wave DFT in VASP, with our own extrapolation from an added scattering rate η to none, in three random supercells of about 200 sites, with their atoms at rest after relaxations by a learned potential and then PBEsol. The cells' scatter leaves a value unsure by several per cent or more, in all the methods alike, so close members' order is unsure. We didn't calculate whether a crystal would hold so much disorder. We compared about 680 of our results with about 3 defects for each 100 sites, in PBEsol, with the dilute limit by another method and program, which they needn't match exactly. In hosts with ample carriers, about 530 defects with no spin gave a median of 0.99 times that limit, with four fifths between 0.78 and 1.22 times, and all between 0.3 and 2.5. Another 70 weak scatterers, whose limit is under 5 µΩ·cm, gave 0.8 to 2.3 times, and 34 that were run with spin 0.2 to 1.9. In semimetals and other hosts with few carriers, 46 gave 0.1 to 3.3 times. That leaves out the cases that we call unresolved and ten whose guests lay in another place, and no larger amount was compared. The functionals share these errors, so their spread is no bound on them. This method narrowly passed its lab check on crystals. r²SCAN (or PBEsol, for three with moments) was off by a factor of 1.32 on average, where our limit for passing is 1.35, against the measured residual resistivities of 21 crystals with 2 to 26% of vacancies or solutes. It gave 0.6 to 1.3 times the measured value, but 3.5 times for one nitride whose perfect crystal is unstable. It put in the right order all ten pairs that differ only in amount, and whose measured values differ by over 20%. None had interstitials or exchanged atoms, and none was of NiAl, TiN, Ru, Mo, Rh or Ir."], "members": [{"member": "3.1 for each 100 of all its sites, which is 9% of its N sites", "note": "In our other runs this crystal has imaginary harmonic phonons in PBEsol, though those hadn't converged with their meshes, and the perfect supercell's atoms moved little here. ", "r²SCAN": 45.4, "PBEsol": 44.4, "LDA": 44.4}, {"member": "6.2 for each 100 of all its sites, which is 19% of its N sites", "note": "In our other runs this crystal has imaginary harmonic phonons in PBEsol, though those hadn't converged with their meshes, and the perfect supercell's atoms moved little here. ", "r²SCAN": 69.2, "PBEsol": 66.6, "LDA": 66.3}, {"member": "12.0 for each 100 of all its sites, which is 36% of its N sites", "note": "In our other runs this crystal has imaginary harmonic phonons in PBEsol, though those hadn't converged with their meshes, and the perfect supercell's atoms moved little here. ", "r²SCAN": 93.4, "PBEsol": 90.4, "LDA": 89.5}], "agreement": {"margin": 2.0, "all methods": {"on_each_member's_sign": {"agree": 3, "disagree": 0}, "on_each_pair's_order": {"agree": 3, "disagree": 0}}, "PBEsol against r²SCAN": {"on_each_member's_sign": {"agree": 3, "disagree": 0}, "on_each_pair's_order": {"agree": 3, "disagree": 0}, "mean_difference": -2.2, "mean_absolute_difference_as_percent_of_the_mean_size": 3.2, "mean_absolute_difference_in_changes_between_members_as_percent_of_their_mean_size": 4.2}, "LDA against r²SCAN": {"on_each_member's_sign": {"agree": 3, "disagree": 0}, "on_each_pair's_order": {"agree": 3, "disagree": 0}, "mean_difference": -2.6, "mean_absolute_difference_as_percent_of_the_mean_size": 3.8, "mean_absolute_difference_in_changes_between_members_as_percent_of_their_mean_size": 6.0}}}]}